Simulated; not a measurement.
{"formula": "Sr10MnRu4O20", "space_group": "I4/mmm", "property": "a calculation that gave no result", "of": {"calculation": "a hybrid functional", "settings": {"hybrid": "HSE06"}}, "method": {"name": "a hybrid functional, for the crystal as relaxed in r²SCAN+U (U = 1.7 eV on Mn)", "program": "dft"}, "notes": ["The remaining notes are on the crystal's structure and ground state.", "r²SCAN+U can choose the wrong magnetic order, or give one to a crystal that really has none."], "caution": "The crystal's structure or ground state is in some doubt; see the notes after the results.", "structure": {"cell": {"a": 3.876, "c": 63.222}, "sites": [["Sr", "4e", 0, 0, 0.069], ["Sr", "4e", 0, 0, 0.1285], ["Sr", "4e", 0, 0, 0.2708], ["Sr", "4e", 0, 0, 0.3298], ["Sr", "4e", 0, 0, 0.4726], ["Mn", "2a", 0, 0, 0], ["Ru", "4e", 0, 0, 0.1997], ["Ru", "4e", 0, 0, 0.401], ["O", "4c", 0, 0.5, 0], ["O", "4e", 0, 0, 0.0308], ["O", "4e", 0, 0, 0.1672], ["O", "4e", 0, 0, 0.2323], ["O", "4e", 0, 0, 0.3683], ["O", "4e", 0, 0, 0.433], ["O", "8g", 0, 0.5, 0.0992], ["O", "8g", 0, 0.5, 0.1997]], "relaxed_in": "r²SCAN+U (U = 1.7 eV on Mn)", "starting_structure": "a calculated one from the Materials Project"}, "ground_state": {"method": "r²SCAN+U", "program": "dft", "energy_above_hull_meV_per_atom": 6, "magnetic_order": "ferrimagnetic", "kind_of_order_is_decided_in_this_method": false}, "notes_on_the_results": {"notes": ["By the plan of the DFT code, the quick way to the hybrid's levels needs more memory than this cell's run had here, and no run with more gave a result. Another build or program may need far less.", "The remaining notes are on the crystal's structure and ground state.", "The magnetic order is undecided, since the lowest states are too close to rank with confidence.", "In its magnetic order, a distortion strains the crystal by up to 0.5% and shifts atoms by up to 0.03 Å, which is averaged out in the structure that is given.", "The crystal comes out as a metal with its U, which suits insulators: a U favours moments, and an order of charges or orbitals that would open a gap can be missed.", "The ground state leaves out spin–orbit coupling, which is strong on Ru, and can change or remove the moments, and with them the order and any gap."]}, "run_times": {"this_calculation": ["The DFT code, check of an input that wasn't run, unfinished: 36 s on 32 vCPUs (Intel Xeon)."]}}